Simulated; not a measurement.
{"formula": "RaMn2O3", "space_group": "Immm", "property": "effective masses", "method": {"name": "r²SCAN+U without spin–orbit coupling or phonons, as the bare bands' conductivity masses, averaged over each edge's carriers at 300 K", "program": "The DFT code and BoltzTraP2 26.3.1", "known_error": "We have no test on magnets, whose masses depend strongly on the functional and the U."}, "notes": ["A carrier's mass is the harmonic mean over directions.", "The distance to the next band is the least at one k-point, among the states within 0.1 eV of the edge.", "The masses are averaged over magnetic domains.", "The moments are held in their order, which a real crystal may have lost at 300 K. Another order, even of nearly the same energy, can halve or double a heavy mass.", "These masses can depend strongly on the U, and with the same U two codes differed by a quarter in one of our tests. Real carriers in such a crystal may hop as small polarons, which are left out.", "The remaining notes are on the crystal's structure and ground state.", "Nearly all the compounds of Ra from which the hull is built are copies of like elements' compounds, so a missing competing phase is likelier than usual.", "In our tests on oxides of divalent Mn or Ni, the gap in r²SCAN with a U was mostly too narrow, by up to 1.8 eV.", "r²SCAN+U can choose the wrong magnetic order, or give one to a crystal that really has none."], "caution": "The crystal's structure or ground state is in some doubt; see the notes after the results.", "structure": {"cell": {"a": 4.393, "b": 3.683, "c": 10.979}, "sites": [["Ra", "2a", 0, 0, 0], ["Mn", "4i", 0, 0, 0.3111], ["O", "2c", 0.5, 0.5, 0], ["O", "4j", 0.5, 0, 0.2876]], "relaxed_in": "r²SCAN+U (U = 1.7 eV on Mn)", "starting_structure": "a guess, made by putting other elements into another crystal's structure, with its cell estimated from like compounds, by learned potentials and a fit to DFT's volumes"}, "values": {"electron_mass_mₑ": 0.35, "electron_masses_by_direction_mₑ": {"along c": 0.31, "along a": 0.35, "along b": 0.38}, "electron_density_of_states_mass_mₑ": 0.34, "effective_density_of_conduction_states_at_300_K_per_cm3": 5e+18, "distance_to_the_next_conduction_band_of_its_spin_eV": 1.3, "hole_mass_mₑ": 1.7, "hole_masses_by_direction_mₑ": {"along a": 0.7, "along b": 3.9, "along c": 20}, "hole_density_of_states_mass_mₑ": 5.4, "effective_density_of_valence_states_at_300_K_per_cm3": 3.1e+20, "distance_to_the_next_valence_band_of_its_spin_eV": 0.3}, "ground_state": {"method": "r²SCAN+U", "program": "dft", "energy_above_hull_meV_per_atom": 0, "magnetic_order": "antiferromagnetic"}, "notes_on_the_results": {"notes": ["The magnetic cell is twice as large as the crystal's primitive cell. That folds the bands, so the next band can be the same one, brought from another wavevector.", "The remaining notes are on the crystal's structure and ground state.", "In its magnetic order, a distortion strains the crystal by up to 0.3%, which is averaged out in the structure that is given."]}, "run_times": {"this_property": ["r²SCAN+U single point with band energies, 6 runs (12 atoms, 200 k-points, spin-polarised): from 8 s (bands at 1 k-point) to 91 s (bands at 320 k-points) on 16 vCPUs, summing to 3.4 min.", "BoltzTraP2, band interpolation and Boltzmann transport (12 atoms, 6 bands, 601 irreducible k-points): 7 s on 4 vCPUs (Intel Xeon).", "Together these used 54 vCPU-minutes."]}}